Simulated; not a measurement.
{"formula": "La2Fe2Co15", "space_group": "R-3m", "property": "plasma frequency and Fermi velocity", "method": {"name": "r²SCAN", "program": "The DFT code and BoltzTraP2 26.3.1", "known_error": "In our tests on 28 metals, its plasma frequencies missed the measured ones by 13% in the median and were mostly too high, most of all in the magnets Fe and FeSn, at 1.7 and 2.6 times the measured."}, "notes": ["BoltzTraP2 interpolated the bands from 2128 irreducible k-points. The sums over the Fermi surface are at 300 K, without spin–orbit coupling. The plasma frequency is Drude's, unscreened. All electrons are taken to have one mean free path λ, which isn't calculated. Correlations that make electrons heavier are left out.", "These are the figures of the magnetic order that is given, and can change much with that order.", "The remaining notes are on the crystal's structure and ground state.", "r²SCAN puts the magnetic metals Cr, Fe and Co too low in energy beside many of their compounds, so one that has been made can seem unstable, most of all where that element is among its competing phases.", "r²SCAN can give a metal moments that are too large, or that the real one lacks, and can choose the wrong order."], "values": {"plasma_frequency_eV": 3.08, "rms_fermi_velocity_1e5_m_per_s": 2.56, "resistivity_times_mean_free_path_1e-16_ohm_m2": 18.8, "lowest_plasma_frequency_eV": 3.02, "highest_plasma_frequency_eV": 3.2, "resistivity_times_mean_free_path_along_best_axis_1e-16_ohm_m2": 17.3, "resistivity_times_mean_free_path_along_worst_axis_1e-16_ohm_m2": 19.7, "spin_polarisation_of_current_percent": 74}, "structure": {"cell": {"a": 8.455, "c": 12.242}, "sites": [["La", "6c", 0, 0, 0.3484], ["Fe", "6c", 0, 0, 0.0973], ["Co", "9d", 0.5, 0, 0.5], ["Co", "18f", 0.2815, 0, 0], ["Co", "18h", 0.1623, 0.8377, 0.1764]], "relaxed_in": "r²SCAN", "starting_structure": "a calculated one from the Alexandria database"}, "ground_state": {"method": "r²SCAN", "program": "dft", "energy_above_hull_meV_per_atom": 54, "magnetic_order": "ferromagnetic"}, "notes_on_the_results": {"notes": ["The plasma frequency is 3.02 eV in the ab plane and 3.20 along c, with a root mean square of 3.08.", "The resistivity times λ is 19.7 × 10⁻¹⁶ Ω m² in the ab plane and 17.3 along c, with a harmonic mean of 18.8.", "The mean plasma frequency is 2.88 eV for the majority spin and 1.12 eV for the minority spin, which add in squares. In these sums the two spins have 0.16 and 0.58 states per eV and atom, with root-mean-square velocities of 5.18 and 1.05 × 10⁵ m/s. With one relaxation time, the current's spin polarisation is 74%, in favour of the majority spin."]}, "run_times": {"this_property": ["r²SCAN single point with band energies, 25 runs (19 atoms, 400 k-points, spin-polarised): from 34 s (bands at 50 k-points) to 85 s (bands at 224 k-points) on 16 vCPUs (AMD EPYC), summing to 27 min.", "BoltzTraP2, band interpolation and Boltzmann transport, 5 runs (19 atoms): from 10 s (25 bands, 50 irreducible k-points) to 56 s (26 bands, 2,128 irreducible k-points) on 4 vCPUs (AMD EPYC), summing to 1.9 min.", "Together these used 7.2 vCPU-hours."]}}